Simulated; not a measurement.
{"formula": "Sr2ScVO6", "space_group": "Fm-3m", "property": "phonon spectrum", "method": {"name": "harmonic phonons by finite displacements in r²SCAN", "program": "Our DFT code for the forces and phonopy 4.13 for the interpolation, with our own scripts for the force constants and sums", "known_error": "In our tests of r²SCAN, 11 of 136 crystals with a measured structure had an imaginary mode, and in 7 crystals whose lowest mode was at 20i to 73i cm⁻¹, VASP's lay within 9 cm⁻¹ of it."}, "notes": ["The force constants are from frozen waves at 6 distinct wavevectors, on a superlattice that is at least 15 Å across.", "The LO–TO splitting is from Born charges and ε∞ found by perturbation theory in our DFT code with r²SCAN.", "The zone's boundary is listed only where a wave doubles the cell.", "The dispersion's lines are in the reciprocal axes of the conventional cell, and run from Γ up to the wave that doubles the primitive cell. A point with * is interpolated, which is least sure for the lowest branches, and can make a real mode imaginary. At ζ = 0 the longitudinal modes have their shift for that direction.", "A negative frequency is an imaginary one.", "The remaining notes are on the crystal's structure and ground state.", "The gap in r²SCAN is typically 20 to 30% too narrow, by our tests."], "caution": "Some of these results are doubtful; see the notes after them.", "values": {"has_imaginary_modes": true, "most_imaginary_frequency_cm-1": -98, "most_imaginary_at": "Γ", "highest_frequency_cm-1": 833, "optical_frequencies_at_gamma_cm-1": [-98, -98, -98, 90, 90, 90, 126, 126, 126, 178, 178, 178, 220, 220, 220, 414, 414, 414, 444, 444, 444, 471, 471, 553, 553, 553, 833], "frequencies_at_zone_boundary_cm-1": {"X": [-63, 71, 71, 97, 97, 97, 136, 136, 138, 161, 185, 185, 249, 249, 260, 260, 266, 279, 379, 379, 463, 463, 469, 498, 500, 529, 529, 535, 732, 804], "L": [91, 91, 92, 97, 97, 116, 127, 127, 131, 155, 155, 173, 260, 284, 284, 310, 310, 318, 347, 347, 406, 406, 474, 483, 521, 521, 530, 530, 797, 812]}, "dispersion_cm-1": {"(ζ, 0, 0)": {"ζ = 0": [-98, -98, -98, 0, 0, 0, 90, 90, 126, 126, 126, 153, 178, 178, 220, 220, 220, 403, 414, 414, 444, 444, 444, 464, 471, 471, 553, 553, 763, 833], "ζ = 1/2": [-82, 60, 60, 89, 89, 112, 121, 121, 126, 140, 140, 190, 190, 217, 246, 256, 256, 303, 396, 396, 454, 454, 457, 485, 488, 494, 543, 543, 758, 822], "ζ = 1": [-63, 71, 71, 97, 97, 97, 136, 136, 138, 161, 185, 185, 249, 249, 260, 260, 266, 279, 379, 379, 463, 463, 469, 498, 500, 529, 529, 535, 732, 804]}, "(ζ, ζ, 0)": {"ζ = 0": [-98, -98, -98, 0, 0, 0, 90, 90, 126, 126, 126, 153, 178, 178, 220, 220, 220, 403, 414, 414, 444, 444, 444, 464, 471, 471, 553, 553, 763, 833], "ζ = 1/2": [69, 78, 94, 99, 111, 119, 125, 126, 130, 158, 158, 216, 222, 238, 267, 287, 300, 335, 341, 392, 409, 416, 486, 493, 508, 509, 532, 538, 778, 812], "ζ = 1": [-63, 71, 71, 97, 97, 97, 136, 136, 138, 161, 185, 185, 249, 249, 260, 260, 266, 279, 379, 379, 463, 463, 469, 498, 500, 529, 529, 535, 732, 804]}, "(ζ, ζ, ζ)": {"ζ = 0": [-98, -98, -98, 0, 0, 0, 90, 90, 126, 126, 126, 153, 178, 178, 220, 220, 220, 403, 414, 414, 444, 444, 444, 464, 471, 471, 553, 553, 763, 833], "ζ = 1/4*": [28, 40, 40, 66, 66, 101, 114, 114, 120, 139, 139, 178, 206, 223, 223, 266, 266, 372, 380, 380, 433, 433, 460, 475, 490, 490, 548, 548, 769, 828], "ζ = 1/2": [91, 91, 92, 97, 97, 116, 127, 127, 131, 155, 155, 173, 260, 284, 284, 310, 310, 318, 347, 347, 406, 406, 474, 483, 521, 521, 530, 530, 797, 812]}}, "density_of_states": {"bin_width_cm-1": 50, "percent_of_modes": [1, 14, 13, 10, 9, 9, 3, 6, 7, 7, 13, 0, 0, 0, 0, 3, 3], "percent_imaginary": 1.3}, "mean_frequency_cm-1": null, "zero_point_energy_meV_per_atom": null, "vibrational_entropy_J_per_K_mol_atoms": null, "isochoric_heat_capacity_J_per_K_mol_atoms": null}, "structure": {"cell": {"a": 7.877}, "sites": [["Sr", "8c", 0.25, 0.25, 0.25], ["Sc", "4a", 0, 0, 0], ["V", "4b", 0.5, 0.5, 0.5], ["O", "24e", 0.2624, 0, 0]], "relaxed_in": "r²SCAN", "starting_structure": "a calculated one from the Alexandria database"}, "ground_state": {"method": "r²SCAN", "program": "our DFT code", "energy_above_hull_meV_per_atom": 66, "magnetic_order": "none"}, "notes_on_the_results": {"notes": ["There are imaginary modes at 3 of the 6 wavevectors that were calculated. The lowest calculated mode is 98i cm⁻¹ at Γ. It has 100% of its kinetic energy on O. O moves furthest. So the crystal would distort at 0 K, unless zero-point motion prevents it. Heat can make such a structure stable, which harmonic phonons can't show.", "The optical frequencies at Γ are without the shift of the longitudinal modes, which takes none above the highest.", "The sums over the modes don't count as values, since they need every mode to be real. With every imaginary mode, which is 1.3% of all, taken as a real one of the same size, the sums over the zone give a mean frequency of 309 cm⁻¹, a zero-point energy of 57.5 meV per atom, and at 298 K an entropy of 23.8 and a heat capacity of 20.1 J/(K·mol of atoms). The lowest gap in the spectrum runs from 553 to 732 cm⁻¹."]}, "run_times": {"this_property": ["Our DFT code, r²SCAN single point, 5 runs (10 atoms, 256 k-points): 12 to 39 s each on 4 vCPUs (Intel Xeon), summing to 2.8 min.", "Our DFT code, r²SCAN single point, 20 runs: from 8 s (20 atoms, 128 k-points) to 66 s (40 atoms, 64 k-points) on 16 vCPUs, summing to 11 min.", "Our DFT code, r²SCAN DFPT permittivity and Born charges with their ground state (10 atoms, 5×5×5 k-mesh, further k-points of its own for the field's response): 25 s on 4 vCPUs (Intel Xeon).", "phonopy, phonon spectrum and thermal properties from given force constants (10 atoms): 4 s on 4 vCPUs (AMD EPYC).", "phonopy, phonon density of states from given force constants (10 atoms): 5 s on 4 vCPUs (AMD EPYC).", "phonopy, phonon dispersion from given force constants (10 atoms): 6 s on 4 vCPUs (AMD EPYC).", "Together these used 3.2 vCPU-hours."]}}